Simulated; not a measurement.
{"material": "amorphous SiO₂/largely crystalline HfO₂ with an oxide layer of 50% Gd and 50% Yb", "family": "dipole layers between amorphous silica and largely crystalline hafnia", "design": {"dopant": "Gd", "codopant": "Yb", "share": 50}, "added_cations_1e14_per_cm2": {"Gd": 3.63, "Yb": 3.63}, "method": "Learned potentials made this structure. NEP89 quenched the two films, and PET-MAD relaxed them, and then, with every mass set to 25 u, melted the middle of the stack at 5000 K, held it at 3200 K for 4.5 ps, cooled it to 1400 K in 9 ps and then to 100 K, and relaxed it. r²SCAN in VASP at 420 eV (PAW, Γ point, dipole correction) then relaxed it for up to 12 steps, towards 0.12 eV/Å. Atoms tagged 0 stayed where the potentials put them, and those tagged 2 moved as one body. A threshold shift is the vacuum step of a blank, which is the same stack with a layer of HfO₂, less this stack's. The learned potential is poor for open 4f shells, so it melted Y in place of Gd, and only the DFT relaxation tells the two apart. There Gd is trivalent, with its 4f electrons held in the core, so their levels are left out of the gap. The learned potential is poor for open 4f shells, so it melted Lu in place of Yb, and only the DFT relaxation tells the two apart. There Yb is trivalent, with its 4f electrons held in the core, so their levels are left out of the gap. Our DFT code has no PAW file of Eu, Gd or Yb with 4f in the core, so VASP calculated these cells. The undoped ones are our DFT code's.", "check_against_measurements": "This method missed its check: for six elements, differences between mean shifts were 0.32 V off, where 0.25 was allowed and predicting no change gives 0.44. That supports a large change's direction, and not its size. The other quantities are unchecked. Measured with Gd alone, in other stacks: about −0.35 V from a cap of unknown dose, though +0.11 V without the gate's silicon overlayer (Caraveo-Frescas et al., Applied Physics Letters, 2012). No measured shift was compared for Yb.", "limits": "There is no silicon channel, gate metal or fixed charge, and the layer was put at the interface by hand. The potentials have no explicit long-range electrostatics. PET-MAD's energies favour large dipoles more than r²SCAN's do, so it probably exaggerates differences between layers. The slab's free faces can set its gap. The melt's height is fixed by an assumed volume for each oxide, which the added thickness mostly repeats.", "note": "This is one small glass. Its step scatters from glass to glass by 0.6 to 1.2 V, depending on the layer, so only the mean of many is a prediction. A state's shares are of its weight inside VASP's PAW spheres, and another division would give other shares.", "zero_of_the_shifts": "The blank only adds HfO₂ to HfO₂, which should shift nothing, yet its vacuum step lies 0.26 ± 0.05 V from that of the stack with no layer, for an unknown cause. So the zero of these shifts is unsure by about that much, and those from the blank were mostly more negative than the measured ones.", "threshold_shift_of_all_cells_V": {"mean": -0.424, "standard_error": 0.083, "cells": 128, "mean_from_the_stack_with_no_layer": -0.159}, "r2SCAN": {"vacuum_step_hafnia_less_silica_eV": -2.022, "slab_gap_eV": 3.623, "highest_filled_state_shares": {"O": 0.89, "Si": 0.0, "Hf": 0.05, "Gd": 0.03, "Yb": 0.03}, "lowest_empty_state_shares": {"O": 0.19, "Si": 0.0, "Hf": 0.81, "Gd": 0.01, "Yb": 0.0}, "threshold_shift_V": 0.198, "largest_force_left_eV_per_angstrom": 0.12, "dopants": {"Gd": {"effective_coordination_number": 5.35, "oxygen_bond_angstrom": 2.307, "share_of_its_oxygens_on_Si": 0.05, "share_of_its_oxygens_on_Hf": 0.89}, "Yb": {"effective_coordination_number": 4.97, "oxygen_bond_angstrom": 2.176, "share_of_its_oxygens_on_Si": 0.41, "share_of_its_oxygens_on_Hf": 0.59}}, "Si_O_Si_bridges": 44, "oxygens_on_one_Si": 8, "O_O_bonds": 0}, "structure_from_the_learned_potentials": {"cell_angstrom": [10.5, 10.5, 29.0], "elements": "O Si O O O O O O Si Si O O O Si O O O Si O O Si O O O Si Si O Si Si Si Si O O O O O O Si Si O Si O Si O O O O O Si Si O O O Si O O O Si O O Si O Si O O Si Si O O O O O Hf O O O Hf O O O O O O O O O Hf O Hf O O O O O O O Hf O O O O O Hf O Hf O O O Hf O Hf Hf Hf O O O Hf O Hf Hf O O O Hf Hf O Hf O Hf O O Hf O O O Hf O Hf Hf Hf O Hf O O O O Gd O O O O Yb Yb O O O Gd Yb Gd Gd O O O Yb", "tags": "11000011000111110101000110110001100010001001010111000100100101010110100021211122221122221212212211122111121222221212111121122122212211111212211111111111111111111111", "positions_angstrom": [[9.481, 2.024, 12.926], [0.77, 1.128, 9.269], [7.84, 9.416, 5.659], [8.157, 5.403, 7.448], [1.144, 0.239, 5.905], [3.814, 4.537, 5.646], [7.102, 8.955, 10.294], [7.006, 0.95, 9.547], [5.002, 1.686, 6.181], [2.759, 5.348, 6.609], [5.724, 2.92, 5.435], [5.64, 1.245, 12.394], [4.85, 10.25, 10.213], [4.881, 10.471, 11.856], [0.994, 1.361, 18.783], [7.544, 7.384, 12.28], [7.448, 3.324, 8.956], [10.18, 5.179, 11.087], [1.737, 1.59, 8.028], [3.35, 0.023, 12.343], [8.158, 5.497, 5.82], [0.932, 2.723, 5.707], [3.029, 6.828, 6.027], [9.208, 4.934, 9.845], [0.154, 8.178, 11.596], [9.995, 9.21, 8.711], [9.936, 8.896, 10.305], [0.351, 2.017, 12.091], [6.322, 9.556, 6.225], [4.019, 7.942, 6.643], [8.679, 4.283, 8.498], [5.236, 5.549, 10.019], [0.11, 6.692, 11.105], [1.177, 5.092, 6.508], [6.14, 9.698, 7.843], [0.122, 8.522, 5.662], [0.534, 0.21, 15.678], [4.744, 5.787, 8.505], [5.435, 4.437, 5.89], [9.903, 0.354, 8.761], [5.216, 4.235, 11.044], [5.652, 0.36, 5.564], [0.051, 3.935, 6.285], [6.449, 4.308, 12.106], [9.838, 3.474, 7.68], [5.22, 2.919, 10.108], [8.956, 8.503, 7.698], [1.868, 0.22, 10.069], [2.012, 10.184, 11.566], [6.253, 2.283, 9.052], [4.578, 7.365, 8.079], [5.369, 8.294, 5.811], [9.338, 4.465, 5.331], [7.128, 8.908, 11.951], [8.583, 6.984, 5.42], [2.973, 9.179, 6.552], [0.219, 2.118, 10.458], [1.333, 9.26, 6.509], [5.412, 1.902, 7.726], [1.547, 2.94, 12.714], [9.041, 8.372, 6.077], [5.544, 9.071, 12.434], [1.845, 1.586, 6.408], [7.973, 10.094, 12.623], [5.596, 4.886, 7.452], [2.184, 4.328, 12.084], [6.263, 10.018, 9.421], [3.397, 1.702, 5.998], [1.75, 8.602, 11.616], [3.217, 5.222, 8.191], [0.969, 8.95, 8.066], [6.674, 5.241, 5.191], [6.408, 7.659, 23.383], [3.873, 4.485, 17.764], [10.364, 5.92, 23.756], [6.208, 3.126, 18.266], [9.73, 0.758, 19.516], [9.132, 2.565, 20.134], [2.306, 9.417, 23.803], [5.111, 9.408, 23.752], [2.625, 4.161, 21.979], [10.405, 4.172, 21.793], [5.768, 0.546, 16.926], [6.401, 5.342, 19.805], [2.307, 5.911, 23.797], [7.88, 0.662, 21.992], [6.406, 0.66, 23.379], [7.552, 9.413, 23.809], [5.036, 9.263, 16.855], [10.411, 0.663, 21.796], [8.153, 0.86, 15.043], [10.356, 2.424, 23.747], [2.63, 0.662, 21.988], [5.005, 8.017, 18.587], [5.161, 7.653, 21.794], [7.883, 7.666, 21.998], [6.258, 7.25, 19.876], [1.586, 6.958, 15.338], [8.834, 3.162, 17.039], [5.154, 4.158, 21.786], [2.3, 2.416, 23.798], [3.588, 9.461, 20.239], [10.048, 7.78, 19.378], [1.214, 9.046, 19.103], [7.35, 1.682, 16.639], [10.413, 7.678, 21.803], [9.182, 9.427, 20.208], [7.877, 4.168, 21.986], [3.745, 5.91, 22.27], [7.548, 2.413, 23.798], [8.995, 5.916, 22.282], [1.157, 4.165, 23.376], [4.798, 4.012, 19.408], [5.16, 0.655, 21.791], [3.665, 2.35, 20.011], [5.11, 5.904, 23.748], [8.105, 7.179, 16.675], [7.139, 5.567, 17.167], [2.936, 7.675, 19.453], [2.212, 5.328, 16.704], [5.106, 2.411, 23.745], [3.631, 5.172, 15.359], [2.609, 7.121, 17.63], [1.163, 7.666, 23.386], [1.157, 0.665, 23.381], [3.229, 10.254, 17.66], [3.746, 9.412, 22.275], [7.552, 5.909, 23.807], [8.99, 2.417, 22.273], [8.665, 6.299, 14.881], [10.362, 9.424, 23.767], [3.741, 2.412, 22.268], [3.75, 8.684, 15.463], [7.918, 7.588, 18.897], [9.45, 5.674, 19.97], [7.44, 5.768, 13.277], [8.765, 0.712, 17.876], [6.403, 4.16, 23.374], [2.759, 0.563, 19.342], [8.999, 9.416, 22.287], [2.631, 7.664, 21.991], [0.734, 4.701, 19.975], [10.172, 8.375, 13.115], [3.874, 5.955, 20.174], [5.833, 6.038, 14.371], [2.036, 5.619, 13.039], [0.241, 2.343, 16.656], [1.276, 6.527, 19.873], [0.839, 4.251, 15.588], [1.054, 4.126, 18.176], [1.138, 4.493, 10.841], [5.558, 4.589, 16.088], [9.73, 10.365, 13.945], [6.583, 2.998, 15.142], [0.82, 0.444, 12.417], [10.024, 7.684, 17.359], [3.645, 6.916, 14.144], [7.304, 1.914, 13.357], [1.576, 8.912, 16.556], [8.052, 4.202, 18.76], [6.76, 8.468, 16.234], [3.754, 4.22, 11.749], [9.422, 4.934, 12.524], [0.2, 5.789, 14.248]]}, "structure_after_r2SCAN": {"cell_angstrom": [10.5, 10.5, 29.0], "elements": "O Si O O O O O O Si Si O O O Si O O O Si O O Si O O O Si Si O Si Si Si Si O O O O O O Si Si O Si O Si O O O O O Si Si O O O Si O O O Si O O Si O Si O O Si Si O O O O O Hf O O O Hf O O O O O O O O O Hf O Hf O O O O O O O Hf O O O O O Hf O Hf O O O Hf O Hf Hf Hf O O O Hf O Hf Hf O O O Hf Hf O Hf O Hf O O Hf O O O Hf O Hf Hf Hf O Hf O O O O Gd O O O O Yb Yb O O O Gd Yb Gd Gd O O O Yb", "tags": "11000011000111110101000110110001100010001001010111000100100101010110100021211122221122221212212211122111121222221212111121122122212211111212211111111111111111111111", "positions_angstrom": [[9.519, 1.94, 12.95], [0.776, 1.119, 9.262], [7.84, 9.416, 5.659], [8.157, 5.403, 7.448], [1.144, 0.239, 5.905], [3.814, 4.537, 5.646], [7.094, 8.891, 10.228], [6.995, 0.93, 9.565], [5.002, 1.686, 6.181], [2.759, 5.348, 6.609], [5.724, 2.92, 5.435], [5.625, 1.17, 12.348], [4.834, 10.186, 10.192], [4.873, 10.388, 11.834], [0.931, 1.104, 18.587], [7.553, 7.293, 12.19], [7.448, 3.324, 8.956], [10.283, 5.132, 10.99], [1.737, 1.59, 8.028], [3.35, -0.058, 12.342], [8.158, 5.497, 5.82], [0.932, 2.723, 5.707], [3.029, 6.828, 6.027], [9.231, 4.918, 9.823], [0.201, 8.081, 11.513], [9.995, 9.21, 8.711], [9.937, 8.877, 10.302], [0.363, 1.936, 12.082], [6.322, 9.556, 6.225], [4.019, 7.942, 6.643], [8.679, 4.283, 8.498], [5.227, 5.528, 10.024], [0.232, 6.638, 10.903], [1.177, 5.092, 6.508], [6.14, 9.698, 7.843], [0.122, 8.522, 5.662], [0.524, 0.045, 15.536], [4.744, 5.787, 8.505], [5.435, 4.437, 5.89], [9.903, 0.354, 8.761], [5.24, 4.183, 11.009], [5.652, 0.36, 5.564], [0.051, 3.935, 6.285], [6.526, 4.199, 12.005], [9.838, 3.474, 7.68], [5.186, 2.883, 10.066], [8.956, 8.503, 7.698], [1.881, 0.211, 10.056], [2.027, 10.126, 11.533], [6.262, 2.265, 9.04], [4.578, 7.365, 8.079], [5.369, 8.294, 5.811], [9.338, 4.465, 5.331], [7.125, 8.813, 11.873], [8.583, 6.984, 5.42], [2.973, 9.179, 6.552], [0.196, 2.075, 10.464], [1.333, 9.26, 6.509], [5.412, 1.902, 7.726], [1.597, 2.85, 12.645], [9.041, 8.372, 6.077], [5.546, 8.976, 12.381], [1.845, 1.586, 6.408], [7.976, 10.002, 12.531], [5.596, 4.886, 7.452], [2.216, 4.24, 12.009], [6.255, 9.995, 9.41], [3.397, 1.702, 5.998], [1.783, 8.542, 11.558], [3.217, 5.222, 8.191], [0.969, 8.95, 8.066], [6.674, 5.241, 5.191], [6.345, 7.39, 23.16], [3.887, 4.266, 17.549], [10.301, 5.652, 23.534], [6.173, 2.872, 18.143], [9.671, 0.498, 19.317], [9.054, 2.271, 19.96], [2.243, 9.148, 23.581], [5.048, 9.139, 23.53], [2.562, 3.892, 21.757], [10.342, 3.904, 21.57], [5.734, 0.334, 16.729], [6.288, 5.162, 19.627], [2.244, 5.642, 23.575], [7.818, 0.394, 21.769], [6.344, 0.391, 23.157], [7.49, 9.144, 23.587], [5.009, 9.063, 16.72], [10.348, 0.395, 21.573], [8.164, 0.697, 14.94], [10.294, 2.155, 23.524], [2.567, 0.393, 21.766], [5.006, 7.804, 18.464], [5.098, 7.385, 21.572], [7.82, 7.398, 21.776], [6.292, 7.06, 19.708], [1.631, 6.793, 15.224], [8.816, 2.93, 16.915], [5.091, 3.89, 21.564], [2.238, 2.147, 23.576], [3.542, 9.214, 20.055], [10.039, 7.543, 19.186], [1.199, 8.833, 18.929], [7.31, 1.478, 16.518], [10.35, 7.409, 21.581], [9.137, 9.169, 20.013], [7.814, 3.899, 21.764], [3.682, 5.642, 22.047], [7.485, 2.144, 23.575], [8.932, 5.648, 22.06], [1.094, 3.896, 23.154], [4.747, 3.765, 19.209], [5.097, 0.386, 21.569], [3.586, 2.111, 19.826], [5.047, 5.635, 23.526], [8.068, 6.977, 16.54], [7.109, 5.355, 16.995], [2.921, 7.426, 19.284], [2.242, 5.154, 16.516], [5.043, 2.143, 23.523], [3.623, 5.003, 15.158], [2.667, 6.911, 17.471], [1.1, 7.398, 23.164], [1.094, 0.396, 23.158], [3.229, 10.046, 17.521], [3.683, 9.143, 22.052], [7.49, 5.641, 23.585], [8.927, 2.148, 22.05], [8.646, 6.138, 14.761], [10.3, 9.156, 23.544], [3.678, 2.144, 22.046], [3.756, 8.514, 15.315], [7.936, 7.315, 18.711], [9.452, 5.445, 19.829], [7.477, 5.659, 13.148], [8.658, 0.441, 17.726], [6.34, 3.892, 23.152], [2.678, 0.304, 19.182], [8.936, 9.148, 22.064], [2.568, 7.395, 21.769], [0.784, 4.507, 19.821], [10.2, 8.196, 13.041], [3.706, 5.624, 19.981], [5.857, 5.871, 14.207], [1.983, 5.55, 12.91], [0.246, 2.173, 16.478], [1.224, 6.344, 19.639], [0.822, 4.149, 15.458], [1.096, 3.918, 18.048], [1.218, 4.395, 10.725], [5.534, 4.401, 15.893], [9.716, 10.205, 13.854], [6.588, 2.811, 15.031], [0.819, 0.356, 12.388], [10.014, 7.445, 17.179], [3.686, 6.78, 13.939], [7.329, 1.782, 13.271], [1.581, 8.746, 16.398], [8.026, 3.999, 18.628], [6.717, 8.246, 16.106], [3.816, 4.185, 11.794], [9.511, 4.9, 12.418], [0.191, 5.724, 14.154]]}, "run_times": ["melt and quench of 2 cells with the learned potential PET-MAD, 64 runs (164 atoms): 2,868 to 4,470 s each on 4 vCPUs (AMD EPYC, Intel Xeon).", "r²SCAN relaxation in VASP, 128 runs (164 atoms): 917 to 5,126 s each on 16 vCPUs (AMD EPYC, Intel Xeon).", "HSE06 single point in VASP, 4 runs (164 atoms): 1,371 to 2,022 s each on 16 vCPUs (AMD EPYC, Intel Xeon)."]}